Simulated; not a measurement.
{"formula": "ScMgAgGa", "space_group": "F-43m", "property": "Bader charges", "method": {"name": "r²SCAN, with Bader's analysis of the density", "program": "our DFT code", "known_error": "In our tests on over 100 crystals, our DFT code's and VASP's mean charges of an element differed by 0.01 e in the median, and by about 0.3 e at most, in perchlorates, where our DFT code's match a calculation with all the electrons."}, "notes": ["A Bader charge is not an oxidation state: in a salt it's usually smaller, and in an alloy it also counts how the atoms share the space.", "Our own script averages the atoms' charges, and gives any maximum of the density on a bond between two like atoms of a non-metal or metalloid to those atoms.", "Electrons between the atoms, as in an electride, count as an atom's unless the density has a maximum there."], "structure": {"cell": {"a": 6.661}, "sites": [["Sc", "4a", 0, 0, 0], ["Mg", "4b", 0.5, 0.5, 0.5], ["Ag", "4c", 0.25, 0.25, 0.25], ["Ga", "4d", 0.75, 0.75, 0.75]], "relaxed_in": "r²SCAN", "starting_structure": "a calculated one from the Open Quantum Materials Database"}, "values": {"mean_charges_e": {"Sc": 1.46, "Mg": 1.56, "Ag": -1.48, "Ga": -1.55}, "mean_basin_volumes_Å3": {"Sc": 12.0, "Mg": 6.2, "Ag": 27.7, "Ga": 28.0}}, "ground_state": {"method": "r²SCAN", "program": "our DFT code", "energy_above_hull_meV_per_atom": 50, "magnetic_order": "none"}, "run_times": {"this_property": ["Our DFT code, r²SCAN single point with Bader charges (4 atoms, 14×14×14 k-mesh): 10 s on 4 vCPUs (AMD EPYC)."]}}